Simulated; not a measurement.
{"formula": "Ag5Zn7", "space_group": "C2/m", "property": "optical response and colour of a metal", "method": {"name": "r²SCAN", "program": "dft", "known_error": "In our tests on 21 metals, its reflectance near 633 nm missed the measured one by 4 percentage points in the median, but by 19 to 28 in copper, TiN and AuAl₂, and in an earlier test by 38 in VN."}, "notes": ["The spectrum is that of independent particles, without local fields or spin–orbit coupling. The free electrons' damping isn't calculated, but taken as 0.1 eV. The transitions between bands are smeared by 0.1 eV, and their lifetimes, which would smooth peaks and dips, are left out.", "A reflectance is a flat surface's at normal incidence, and the colour is that of its mirror reflection in daylight. They and ε are means over polarisations. The film is free-standing and has that mean ε, and the sunlight is AM1.5G. The sphere is far smaller than the wavelength, and a value for a range is a mean over photon energy.", "r²SCAN puts the filled d bands of Ag too high, so any transitions from them begin too low, in a true metal by some tenths of an eV.", "The lowest plasmon is taken as the first energy at which ε₁ rises through zero with an ε₂ under 2, or under 5 if that zero is sharp. The strongest peak of energy loss can lie far higher. Over 8 eV ε₁ often grazes zero, so the plasmon can be many eV wide, and another zero could have counted. Its energy hasn't been tested against measurement."], "structure": {"cell": {"a": 14.259, "b": 2.879, "c": 10.226, "beta": 118.32}, "sites": [["Ag", "2a", 0, 0, 0], ["Ag", "4i", 0.1599, 0, 0.4909], ["Ag", "4i", 0.2992, 0, 0.2425], ["Zn", "2d", 0, 0.5, 0.5], ["Zn", "4i", 0.033, 0, 0.7519], ["Zn", "4i", 0.3352, 0, 0.004], ["Zn", "4i", 0.3642, 0, 0.7499]], "relaxed_in": "r²SCAN", "starting_structure": "a calculated one from the Alexandria database"}, "values": {"unscreened_plasma_energy_of_free_electrons_eV": 7.73, "least_unscreened_plasma_energy_over_polarisations_eV": 7.54, "polarisation_of_plasmon_and_onset": "none, as they are those of the mean ε", "lowest_plasmon_eV": 9.34, "interband_onset_eV": null, "reflectance_percent": {"450 nm": 71, "550 nm": 72, "633 nm": 72, "650 nm": 74}, "permittivity_at_633_nm": {"ε1": -15, "ε2": 15}, "interband_ε2": {"0.5 eV": 125, "0.75 eV": 60, "1 eV": 28, "1.25 eV": 15, "1.5 eV": 11, "2 eV": 15, "3 eV": 9.5, "5 eV": 3.0}, "plasmonic_quality_−ε1/ε2_at_633_nm": 1.0, "colour_CIELAB": {"L*": 88, "a*": 0, "b*": 1, "C*": 1}, "sunlight_absorbed_by_an_opaque_piece_percent": 18, "daylight_through_a_10_nm_film_percent": 23, "width_of_hyperbolic_range_eV": 0.0, "absorption_of_a_small_sphere_in_water_um2_per_um3": {"400 to 700 nm": 13, "700 to 1350 nm": 1.7}, "mean_interband_ε2_from_800_to_2500_nm": 40}, "ground_state": {"method": "r²SCAN", "program": "dft", "energy_above_hull_meV_per_atom": 29, "magnetic_order": "none"}, "notes_on_the_results": {"notes": ["The free electrons' plasma energy is 7.73 eV (8.0 along b, 7.7 at 41° from a and 7.5 at 12° from c). With the transitions between bands, the lowest plasmon lies at 9.34 eV, where the mean ε₁ rises through zero and ε₂, with the free electrons' part, is 1.7.", "Up to 8 eV, the mean ε₂ of the transitions between bands has a local peak of 15 at 2.2 eV. It is already over 1 at 0.3 eV, the lowest energy that is looked at, so no onset is given. A clear window, in which it stays under 1 just above the plasmon, is looked for only where the plasmon lies under 5 eV.", "At 633 nm, by axis, ε is −19 + 13i at 15° from a, −13 + 15i along b and −12 + 16i at 13° from c. Depending on the polarisation, the reflectance runs from 68 to 79%, a contrast of 11 points.", "The absorption of a small sphere of it in water has no strong, clear peak between 0.5 and 5 eV, but rises to 173 μm² per μm³ by 5 eV. The sphere's plasmon needs ε₁ near −3.5 and a small ε₂."]}, "run_times": {"this_property": ["r²SCAN single point with independent-particle optics (12 atoms, 360 k-points, 180-point k-mesh for the optics, 149 bands, k·p interpolation between the k-points): 68 s on 16 vCPUs (AMD EPYC)."]}}